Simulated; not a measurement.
{"formula": "MgMn5FeO12", "space_group": "P1", "property": "orbital make-up of the electronic states", "method": {"name": "r²SCAN+U+rVV10 (U = 1.7 eV on Mn and 2.5 eV on Fe), with Löwdin's projections of the states", "program": "our DFT code", "known_error": "In our tests on eleven compounds of Cr to Ni, VASP's U, which acts on other orbitals than our DFT code's, gave the d states 1 to 9 points more of the valence edge, in one made the lowest empty state another band's, and moved the d states' centre up by up to 0.4 eV and the anion's p down by up to 0.6 in the five where those were compared, while another choice of orbitals often changes a share by 10 to 60% of itself."}, "notes": ["Our DFT code projects the states on free atoms' orbitals, made orthogonal by Löwdin's method, and our own script averages over energy, so counts and shares are approximate.", "A shell's centre is the mean energy of the middle 80% of its filled states, over all its element's atoms, and its marks are the means around their 10% and 90% points. Its count includes its share of the bonds, so a formally empty shell has one too.", "What a shell has below the lowest energy that is counted, as in the 2s bands of N, O and F, is left out, so its count can be short.", "Energies are from the valence-band top, and states are counted down to −12 eV. A shell may have gaps between its marks, so its centre is a mean and needn't be a level. Weight in a distant band can pull a mark far out, and the centre too.", "The U lowers the filled states of the shell that it acts on and raises the empty ones, so these figures depend on its size.", "The shares of the highest filled and the lowest empty state are means over any states that are degenerate with them. Those within 0.3 eV can differ, since a flatter band nearby can outweigh that state.", "The rest of the states lies in shells that aren't named, such as most elements' outer s, or in no orbital, as between the atoms. Most metals' empty p shells aren't projected on, so their neighbours' counts and shares take in part of that weight.", "The remaining notes are on the crystal's structure and ground state.", "In our tests on oxides, the gap in r²SCAN with a U missed measured ones by 0.5 eV on average, and was about as often too wide as too narrow.", "r²SCAN+U+rVV10 can choose the wrong magnetic order, or give one to a crystal that really has none."], "caution": "The crystal's structure or ground state is in some doubt; see the notes after the results.", "values": {"filled_shells": {"Mn 3d": {"electrons_per_atom": 4.8, "centre_eV": -4.62, "lower_mark_eV": -6.9, "upper_mark_eV": -2.1}, "Fe 3d": {"electrons_per_atom": 5.6, "centre_eV": -6.37, "lower_mark_eV": -7.6, "upper_mark_eV": -2.4}, "O 2p": {"electrons_per_atom": 5.0, "centre_eV": -3.83, "lower_mark_eV": -6.3, "upper_mark_eV": -1.6}}, "shares_within_0.3_eV_of_the_valence_band_top_percent": {"O 2p": 56, "Mn 3d": 40, "the rest": 4}, "shares_within_0.3_eV_of_the_conduction_band_bottom_percent": {"Mn 3d": 50, "O 2p": 33, "Fe 3d": 9, "the rest": 7}, "shares_of_the_highest_filled_state_percent": {"O 2p": 56, "Mn 3d": 41, "the rest": 3}, "shares_of_the_lowest_empty_state_percent": {"Mn 3d": 55, "O 2p": 29, "Fe 3d": 7, "the rest": 9}, "other_spins_edge_below_the_valence_band_top_eV": 0.92, "other_spins_edge_above_the_conduction_band_bottom_eV": 0.98, "top_and_bottom_have_opposite_spins": false}, "structure": {"cell": {"a": 4.99, "b": 4.988, "c": 9.454, "alpha": 84.33, "beta": 80.45, "gamma": 61.06}, "sites": [["Mg", "1a", -0.0117, -0.0001, 0.0056], ["Mn", "1a", 0.0915, 0.6535, 0.7458], ["Mn", "1a", 0.422, 0.9842, 0.7458], ["Mn", "1a", 0.5783, 0.6551, 0.2669], ["Mn", "1a", 0.7592, 0.3207, 0.7333], ["Mn", "1a", 0.906, -0.0128, 0.2875], ["Fe", "1a", 0.2446, 0.321, 0.2707], ["O", "1a", 0.057, 0.3028, 0.8514], ["O", "1a", 0.1641, 0.9481, 0.6379], ["O", "1a", 0.2226, 0.6575, 0.3738], ["O", "1a", 0.2608, 0.9796, 0.1618], ["O", "1a", 0.3451, 0.69, 0.8645], ["O", "1a", 0.438, 0.3277, 0.6466], ["O", "1a", 0.5531, 0.9668, 0.3741], ["O", "1a", 0.6423, 0.3074, 0.1612], ["O", "1a", 0.7369, 0.9837, 0.8513], ["O", "1a", 0.7815, 0.6709, 0.6467], ["O", "1a", 0.8611, 0.3294, 0.3753], ["O", "1a", 0.9282, 0.6897, 0.1618]], "relaxed_in": "r²SCAN+U+rVV10 (U = 1.7 eV on Mn and 2.5 eV on Fe)", "starting_structure": "a calculated one from the Materials Project"}, "ground_state": {"method": "r²SCAN+U+rVV10", "program": "our DFT code", "energy_above_hull_meV_per_atom": 103, "magnetic_order": "ferrimagnetic", "kind_of_order_is_decided_in_this_method": false}, "notes_on_the_results": {"notes": ["The remaining notes are on the crystal's structure and ground state.", "Another structure of this formula, one from the Materials Project in space group P1 too but with its atoms arranged differently, lies 11 meV per atom below the crystal.", "The magnetic order is undecided, since the lowest states are too close to rank with confidence.", "The gap depends on the order: in r²SCAN+U+rVV10 and on the same k-points, another state, with opposed spins and no net moment, has a gap that is 0.07 eV wider.", "The electrons with a U may settle in several states, and this is the lowest that a search found in this cell."]}, "run_times": {"this_property": ["Our DFT code, r²SCAN+U+rVV10 single point with density of states (19 atoms, 108 k-points, 1,014-point k-mesh for the density of states, spin-polarised): 5.4 min on 16 vCPUs (AMD EPYC)."]}}